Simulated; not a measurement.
{"formula": "Cs2Ag2HfS4", "space_group": "C222", "property": "effective masses", "method": {"name": "r²SCAN+rVV10 without spin–orbit coupling or phonons, as the bare bands' conductivity masses, averaged over each edge's carriers at 300 K", "program": "The DFT code and BoltzTraP2 26.3.1", "known_error": "In our tests against HSE06 with spin–orbit coupling, r²SCAN's mean masses were 8% off for the electrons of 12 semiconductors and 13% off for the holes of nine, which were mostly too light."}, "notes": ["A carrier's mass is the harmonic mean over directions.", "The distance to the next band is the least at one k-point, among the states within 0.1 eV of the edge.", "Values are capped at 50 mₑ. A heavier mass is only rough, and the interpolation's noise can make it far too light.", "Coordinates of k are in the reciprocal axes of the conventional cell.", "The remaining notes are on the crystal's structure and ground state.", "r²SCAN+rVV10 puts Cu's and Ag's filled d levels too high, so such a compound's gap is typically 0.6 to 1.1 eV too narrow, and can close."], "values": {"electron_mass_mₑ": 0.52, "electron_masses_by_direction_mₑ": {"along a": 0.45, "along b": 0.53, "along c": 0.59}, "electron_density_of_states_mass_mₑ": 0.61, "effective_density_of_conduction_states_at_300_K_per_cm3": 1.2e+19, "conduction_bottom_at": "zone-boundary point k = (0, 1, 0)", "distance_to_the_next_conduction_band_eV": 0.62, "hole_mass_mₑ": 0.99, "hole_masses_by_direction_mₑ": {"along a": 0.62, "along c": 0.7, "along b": "over 50"}, "hole_density_of_states_mass_mₑ": 2.5, "effective_density_of_valence_states_at_300_K_per_cm3": 9.9e+19, "valence_top_at": "zone-boundary point k = (0.5, 0.5, 0.5)", "distance_to_the_next_valence_band_eV": 0.18}, "structure": {"cell": {"a": 6.102, "b": 13.798, "c": 6.087}, "sites": [["Cs", "4k", 0.25, 0.25, 0.2731], ["Ag", "2a", 0, 0, 0], ["Ag", "2c", 0.5, 0, 0.5], ["Hf", "2b", 0, 0.5, 0], ["S", "8l", 0.2262, 0.3979, 0.7752]], "relaxed_in": "r²SCAN+rVV10", "starting_structure": "a calculated one, made by putting other elements into a structure from the Materials Project or the Crystallography Open Database and relaxing it with the learned potential PET-OMat"}, "ground_state": {"method": "r²SCAN+rVV10", "program": "dft", "energy_above_hull_meV_per_atom": 0, "magnetic_order": "none"}, "notes_on_the_results": {"notes": ["Holes, whose edge lies at the zone-boundary point k = (0.5, 0.5, 0.5): 0.62 mₑ along a, 0.70 along c and 130 along b, with a harmonic mean of 0.99. Their density-of-states mass, with all bands and valleys, is 2.49 mₑ. At the edge's own wavevector, the next band lies 0.31 eV lower. Among the states within 0.1 eV of the edge, that vertical distance falls to about 0.18 eV."]}, "run_times": {"this_property": ["r²SCAN+rVV10 single point with band energies, 3 runs (9 atoms, 36 k-points): from 7 s (bands at 1 k-point) to 16 s (bands at 54 k-points) on 4 vCPUs (AMD EPYC), summing to 35 s.", "r²SCAN+rVV10 single point with band energies, 4 runs (9 atoms, 36 k-points): from 8 s (bands at 213 k-points) to 17 s (bands at 320 k-points) on 16 vCPUs, summing to 50 s.", "BoltzTraP2, band interpolation and Boltzmann transport (9 atoms, 4 bands, 518 irreducible k-points): 13 s on 4 vCPUs (Intel Xeon).", "Together these used 17 vCPU-minutes."]}}